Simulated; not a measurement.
{"formula": "SrLaAsSe", "space_group": "R3m", "property": "band gap under pressure", "method": {"name": "r²SCAN+rVV10, from cells of slightly less and more volume with the shape and atoms relaxed, at 0 K", "program": "dft", "known_error": "In our tests of r²SCAN on nine mostly stiff crystals without moments, the gap's dE/d ln V was on average 1.0 eV from the measured one and its dE/dP 7 meV per GPa, though a soft crystal's error per GPa can be many times that."}, "notes": ["The remaining notes are on the crystal's structure and ground state.", "The gap in r²SCAN+rVV10 is typically 20 to 30% too narrow, by our tests."], "values": {"gap_slope_with_pressure_meV_per_GPa": -42.9, "gap_slope_with_log_volume_eV": 2.38, "least_direct_gap_slope_with_log_volume_eV": 2.39, "hydrostatic_bulk_modulus_GPa": 55.5}, "structure": {"cell": {"a": 4.402, "c": 21.583}, "sites": [["Sr", "3a", 0, 0, 0], ["La", "3a", 0, 0, 0.4933], ["As", "3a", 0, 0, 0.753], ["Se", "3a", 0, 0, 0.2456]], "relaxed_in": "r²SCAN+rVV10", "starting_structure": "a calculated one from the Alexandria database"}, "ground_state": {"method": "r²SCAN+rVV10", "program": "dft", "energy_above_hull_meV_per_atom": 65, "band_gap_eV": 1.11, "magnetic_order": "none"}, "notes_on_the_results": {"notes": ["With 2% less and more volume (steps of 0.02 in ln V), and the shape and atoms relaxed, the pressure changes by +1.16 and −1.06 GPa, which is a bulk modulus of 55.5 GPa. Each 1% of volume changes a by 0.32% and c by 0.36%.", "The r²SCAN+rVV10 gap changes by −49 meV when squeezed and by +46 meV when stretched, so dE/d ln V is 2.38 eV and dE/dP is −42.9 meV per GPa.", "The least direct gap changes by −49 meV when squeezed and by +46 meV when stretched, so its dE/d ln V is 2.39 eV and its dE/dP is −43.1 meV per GPa."]}, "run_times": {"this_property": ["r²SCAN+rVV10 relaxation in a fixed cell, 5 runs (4 atoms, 338 k-points): from 13 s (1 step) to 24 s (4 steps) on 4 vCPUs (AMD EPYC), summing to 98 s.", "r²SCAN+rVV10 single point with band energies, 3 runs (4 atoms, 108 k-points, bands at 40 k-points): 9 to 11 s each on 4 vCPUs (AMD EPYC), summing to 29 s.", "Together these used 8.5 vCPU-minutes."]}}